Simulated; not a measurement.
{"formula": "Zr5MoRu4", "space_group": "P4/mmm", "property": "Mössbauer parameters", "of": {"nucleus": "99Ru"}, "method": {"name": "r²SCAN", "program": "dft", "known_error": "In our tests its isomer shifts missed 11 measured ones by 0.06 mm/s on average, of a range of 1.9."}, "notes": ["The parameters are for atoms at rest. Velocities are for the γ ray of 89.4 keV. The coupling is eQVzz, for the excited level's tabulated quadrupole moment Q of +231 mb (Stone, IAEA, INDC(NDS)-0833, 2021). A site's number counts its element's sites in the structure's order.", "The isomer shift is against Ru metal, from the density at the nucleus by a straight line that is fitted to the measured shifts of 11 sites. Four of those are complex ions, which we calculated in salts of our own choice. We haven't compared this nucleus's calculated couplings with measured ones."], "values": {"sites": {"Ru1": {"isomer_shift_mm_per_s": -0.05, "quadrupole_coupling_mm_per_s": -0.07, "Vzz_1e21_V_per_m2": -0.87, "asymmetry": 0, "Vzz_axis": "along c"}, "Ru2": {"isomer_shift_mm_per_s": -0.06, "quadrupole_coupling_mm_per_s": -0.14, "Vzz_1e21_V_per_m2": -1.76, "asymmetry": 0, "Vzz_axis": "along c"}}, "mean_isomer_shift_mm_per_s": -0.05}, "structure": {"cell": {"a": 3.268, "c": 16.456}, "sites": [["Zr", "1a", 0, 0, 0], ["Zr", "2g", 0, 0, 0.1991], ["Zr", "2g", 0, 0, 0.3978], ["Mo", "1d", 0.5, 0.5, 0.5], ["Ru", "2h", 0.5, 0.5, 0.0985], ["Ru", "2h", 0.5, 0.5, 0.295]], "relaxed_in": "r²SCAN", "starting_structure": "a calculated one from the Alexandria database"}, "ground_state": {"method": "r²SCAN", "program": "dft", "energy_above_hull_meV_per_atom": 33, "magnetic_order": "none"}, "notes_on_the_results": {"notes": ["By Löwdin's projections, Ru1's d orbitals hold 7.43 electrons, and dxy + dx²−y² − (dxz + dyz)/2 − dz² is 0.00, with z along the axis of Vzz; Ru2's d orbitals hold 7.43 electrons, and dxy + dx²−y² − (dxz + dyz)/2 − dz² is 0.00, with z along the axis of Vzz. These counts move charge from anions to cations, so they compare only between sites with like neighbours, and to about 0.03 electron. A positive imbalance makes Vzz more positive, but uneven p orbitals, which aren't counted, often outweigh it."]}, "run_times": {"this_property": ["r²SCAN single point with electric field gradients, 2 runs (10 atoms): 7 s (1,176 k-points) and 11 s (2,352 k-points) on 16 vCPUs (AMD EPYC).", "r²SCAN single point (10 atoms, 484 k-points): 41 s on 4 vCPUs (Intel Xeon).", "Together these used 7.5 vCPU-minutes."]}}